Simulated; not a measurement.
{"series": "Ions by the loss of SiMe3 from In(SiMe3)X2, in the gas", "what_changes": "the ligand X", "about": "These values are gathered from the members' own records, and the series may have further members that aren't given here. A pair of members is compared in the methods that have both. The methods disagree on it if two put it in opposite orders, each by more than any stated margin, and it's otherwise too close to tell if one is within that margin. Signs are counted likewise. A percentage is null where the mean size is within the margin. Agreement between methods doesn't show that they're right.", "quantities": [{"quantity": "the threshold at 0 K of dissociative attachment, with the electron on what is lost, in eV", "methods_and_checks": ["A threshold is the least energy that an electron has to bring for the parts at rest, with no barrier or resonance calculated, and a negative one means that the step gives out energy. Single points in PySCF, in a triple-zeta basis with diffuse functions (quadruple zeta for CCSD(T)), on ωB97X-D3(BJ) structures, with a shared spin–orbit shift and, unless the value is vertical, zero-point energy. A member may never have been made. Each ion has the lowest form that any start reached. Other isomers weren't searched for, and may lie lower. Thresholds of attachment aren't checked against measurements."], "members": [{"member": "e⁻ + InH2(SiMe3) → InH2 + SiMe3⁻ (X = H)", "ωB97M-V": 1.81, "PBE0-D3(BJ)": 1.87, "r²SCAN-D4": 1.77, "B2GP-PLYP-D3(BJ)": 1.94, "CCSD(T)": 1.78}, {"member": "e⁻ + InMe2(SiMe3) → InMe2 + SiMe3⁻ (X = Me)", "ωB97M-V": 1.79, "PBE0-D3(BJ)": 1.83, "r²SCAN-D4": 1.72, "B2GP-PLYP-D3(BJ)": 1.88, "CCSD(T)": 1.77}, {"member": "e⁻ + In(SiMe3)Cl2 → InCl2 + SiMe3⁻ (X = Cl)", "ωB97M-V": 2.0, "PBE0-D3(BJ)": 2.04, "r²SCAN-D4": 1.95, "B2GP-PLYP-D3(BJ)": 2.12, "CCSD(T)": 1.96}], "agreement": {"margin": 0.05, "all methods": {"on_each_member's_sign": {"agree": 3, "disagree": 0}, "on_each_pair's_order": {"agree": 2, "disagree": 0, "too_close_to_tell": 1}}, "PBE0-D3(BJ) against ωB97M-V": {"on_each_member's_sign": {"agree": 3, "disagree": 0}, "on_each_pair's_order": {"agree": 2, "disagree": 0, "too_close_to_tell": 1}, "mean_difference": 0.0467, "mean_absolute_difference_as_percent_of_the_mean_size": 2.5, "mean_absolute_difference_in_changes_between_members_as_percent_of_their_mean_size": 9.5}, "r²SCAN-D4 against ωB97M-V": {"on_each_member's_sign": {"agree": 3, "disagree": 0}, "on_each_pair's_order": {"agree": 2, "disagree": 0, "too_close_to_tell": 1}, "mean_difference": -0.0533, "mean_absolute_difference_as_percent_of_the_mean_size": 2.9, "mean_absolute_difference_in_changes_between_members_as_percent_of_their_mean_size": 14.3}, "B2GP-PLYP-D3(BJ) against ωB97M-V": {"on_each_member's_sign": {"agree": 3, "disagree": 0}, "on_each_pair's_order": {"agree": 2, "disagree": 0, "too_close_to_tell": 1}, "mean_difference": 0.113, "mean_absolute_difference_as_percent_of_the_mean_size": 6.1, "mean_absolute_difference_in_changes_between_members_as_percent_of_their_mean_size": 19.0}, "CCSD(T) against ωB97M-V": {"on_each_member's_sign": {"agree": 3, "disagree": 0}, "on_each_pair's_order": {"agree": 2, "disagree": 0, "too_close_to_tell": 1}, "mean_difference": -0.03, "mean_absolute_difference_as_percent_of_the_mean_size": 1.6, "mean_absolute_difference_in_changes_between_members_as_percent_of_their_mean_size": 9.5}}}, {"quantity": "the threshold at 0 K of dissociative ionisation, in eV", "methods_and_checks": ["A threshold is the least energy that an electron has to bring for the parts at rest, with no barrier or resonance calculated, and a negative one means that the step gives out energy. Single points in PySCF, in a triple-zeta basis with diffuse functions (quadruple zeta for CCSD(T)), on ωB97X-D3(BJ) structures, with a shared spin–orbit shift and, unless the value is vertical, zero-point energy. A member may never have been made. Each ion has the lowest form that any start reached. Other isomers weren't searched for, and may lie lower. The check that follows covers only the members that are marked as within it. On 16 measured thresholds of dissociative ionisation (of halomethanes, three hydrides and three carbonyls), ωB97M-V is off by a mean of 0.25 eV (2.1%), which passes the limit of 3% that was set beforehand, as do its trends."], "members": [{"member": "e⁻ + InH2(SiMe3) → InH2⁺ + SiMe3 + 2 e⁻ (X = H)", "ωB97M-V": 9.39, "PBE0-D3(BJ)": 9.29, "r²SCAN-D4": 9.25, "B2GP-PLYP-D3(BJ)": 9.35, "CCSD(T)": 9.37}, {"member": "e⁻ + InMe2(SiMe3) → InMe2⁺ + SiMe3 + 2 e⁻ (X = Me)", "ωB97M-V": 8.53, "PBE0-D3(BJ)": 8.36, "r²SCAN-D4": 8.3, "B2GP-PLYP-D3(BJ)": 8.44, "CCSD(T)": 8.53}, {"member": "e⁻ + In(SiMe3)Cl2 → InCl2⁺ + SiMe3 + 2 e⁻ (X = Cl)", "ωB97M-V": 11.01, "PBE0-D3(BJ)": 10.9, "r²SCAN-D4": 10.88, "B2GP-PLYP-D3(BJ)": 11.02, "CCSD(T)": 10.99}], "agreement": {"margin": 0.05, "all methods": {"on_each_member's_sign": {"agree": 3, "disagree": 0}, "on_each_pair's_order": {"agree": 3, "disagree": 0}}, "PBE0-D3(BJ) against ωB97M-V": {"on_each_member's_sign": {"agree": 3, "disagree": 0}, "on_each_pair's_order": {"agree": 3, "disagree": 0}, "mean_difference": -0.127, "mean_absolute_difference_as_percent_of_the_mean_size": 1.3, "mean_absolute_difference_in_changes_between_members_as_percent_of_their_mean_size": 2.8}, "r²SCAN-D4 against ωB97M-V": {"on_each_member's_sign": {"agree": 3, "disagree": 0}, "on_each_pair's_order": {"agree": 3, "disagree": 0}, "mean_difference": -0.167, "mean_absolute_difference_as_percent_of_the_mean_size": 1.7, "mean_absolute_difference_in_changes_between_members_as_percent_of_their_mean_size": 4.0}, "B2GP-PLYP-D3(BJ) against ωB97M-V": {"on_each_member's_sign": {"agree": 3, "disagree": 0}, "on_each_pair's_order": {"agree": 3, "disagree": 0}, "mean_difference": -0.04, "mean_absolute_difference_as_percent_of_the_mean_size": 0.5, "mean_absolute_difference_in_changes_between_members_as_percent_of_their_mean_size": 4.0}, "CCSD(T) against ωB97M-V": {"on_each_member's_sign": {"agree": 3, "disagree": 0}, "on_each_pair's_order": {"agree": 3, "disagree": 0}, "mean_difference": -0.0133, "mean_absolute_difference_as_percent_of_the_mean_size": 0.1, "mean_absolute_difference_in_changes_between_members_as_percent_of_their_mean_size": 0.8}}}, {"quantity": "the threshold at 0 K of dissociative attachment, with the electron on what remains, in eV", "methods_and_checks": ["A threshold is the least energy that an electron has to bring for the parts at rest, with no barrier or resonance calculated, and a negative one means that the step gives out energy. Single points in PySCF, in a triple-zeta basis with diffuse functions (quadruple zeta for CCSD(T)), on ωB97X-D3(BJ) structures, with a shared spin–orbit shift and, unless the value is vertical, zero-point energy. A member may never have been made. Each ion has the lowest form that any start reached. Other isomers weren't searched for, and may lie lower. Thresholds of attachment aren't checked against measurements."], "members": [{"member": "e⁻ + InH2(SiMe3) → InH2⁻ + SiMe3 (X = H)", "ωB97M-V": 1.37, "PBE0-D3(BJ)": 1.26, "r²SCAN-D4": 1.14, "B2GP-PLYP-D3(BJ)": 1.39, "CCSD(T)": 1.28}, {"member": "e⁻ + InMe2(SiMe3) → InMe2⁻ + SiMe3 (X = Me)", "ωB97M-V": 1.48, "PBE0-D3(BJ)": 1.39, "r²SCAN-D4": 1.24, "B2GP-PLYP-D3(BJ)": 1.42, "CCSD(T)": 1.36}, {"member": "e⁻ + In(SiMe3)Cl2 → InCl2⁻ + SiMe3 (X = Cl)", "ωB97M-V": -0.39, "PBE0-D3(BJ)": -0.45, "r²SCAN-D4": -0.56, "B2GP-PLYP-D3(BJ)": -0.46, "CCSD(T)": -0.48}], "agreement": {"margin": 0.05, "all methods": {"on_each_member's_sign": {"agree": 3, "disagree": 0}, "on_each_pair's_order": {"agree": 2, "disagree": 0, "too_close_to_tell": 1}}, "PBE0-D3(BJ) against ωB97M-V": {"on_each_member's_sign": {"agree": 3, "disagree": 0}, "on_each_pair's_order": {"agree": 3, "disagree": 0}, "mean_difference": -0.0867, "mean_absolute_difference_as_percent_of_the_mean_size": 8.0, "mean_absolute_difference_in_changes_between_members_as_percent_of_their_mean_size": 2.7}, "r²SCAN-D4 against ωB97M-V": {"on_each_member's_sign": {"agree": 3, "disagree": 0}, "on_each_pair's_order": {"agree": 3, "disagree": 0}, "mean_difference": -0.213, "mean_absolute_difference_as_percent_of_the_mean_size": 19.8, "mean_absolute_difference_in_changes_between_members_as_percent_of_their_mean_size": 3.7}, "B2GP-PLYP-D3(BJ) against ωB97M-V": {"on_each_member's_sign": {"agree": 3, "disagree": 0}, "on_each_pair's_order": {"agree": 2, "disagree": 0, "too_close_to_tell": 1}, "mean_difference": -0.0367, "mean_absolute_difference_as_percent_of_the_mean_size": 4.6, "mean_absolute_difference_in_changes_between_members_as_percent_of_their_mean_size": 4.8}, "CCSD(T) against ωB97M-V": {"on_each_member's_sign": {"agree": 3, "disagree": 0}, "on_each_pair's_order": {"agree": 3, "disagree": 0}, "mean_difference": -0.1, "mean_absolute_difference_as_percent_of_the_mean_size": 9.3, "mean_absolute_difference_in_changes_between_members_as_percent_of_their_mean_size": 1.6}}}]}